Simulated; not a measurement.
{"formula": "Cr3Rh", "space_group": "Pm-3n", "property": "phonon-limited electrical resistivity", "method": {"name": "An attempt at harmonic phonons and their coupling to each spin's electrons by linear response in PBEsol, without spin–orbit coupling, and then at the Boltzmann equation with the spins held as they came out, whose result our own script scales to the converged plasma energies", "program": "dft"}, "notes": ["Its metals are perfectly ordered here, and a real alloy of them may not be. The resistivity is the ordered model's. Scattering by disorder is left out, and can far outweigh the phonons', so the disordered alloy's may be many times higher.", "Magnons and disorder of the spins are left out. They add to the resistivity and mix the two spins' currents, the more so the nearer the ordering temperature is, which isn't calculated here.", "These numbers are for spins that are held in order, which can itself make directions differ. If the real crystal orders only below 300 K, or not at all, then at 300 K its current isn't polarised, and any disordered moments may scatter more than the phonons do.", "It's in PBEsol since we don't run r²SCAN's linear response on magnets.", "The remaining notes are on the crystal's structure and ground state.", "r²SCAN puts the magnetic metals Cr, Fe and Co too low in energy beside many of their compounds, so one that has been made can seem unstable, most of all where that element is among its competing phases.", "r²SCAN can give a metal moments that are too large, or that the real one lacks, and can choose the wrong order."], "caution": "Some of these results are doubtful; see the notes after them.", "values": {"resistivity_300K_microohm_cm": null}, "structure": {"cell": {"a": 4.747}, "sites": [["Cr", "6c", 0.25, 0, 0.5], ["Rh", "2a", 0, 0, 0]], "relaxed_in": "r²SCAN", "starting_structure": "a calculated one from the Materials Project"}, "ground_state": {"method": "r²SCAN", "program": "dft", "energy_above_hull_meV_per_atom": 142, "magnetic_order": "antiferromagnetic"}, "notes_on_the_results": {"notes": ["No value is given. PBEsol loses or turns 70% of its moments, so the response would be of another state than the ground state's. Either state may be the real one.", "The run's numbers follow all the same. They may be far off.", "The DFT code relaxed the crystal again in PBEsol, starting from the ground state's magnetic order, where its volume is 9.9% smaller. The moments within its atoms' spheres are 70% below the ground state's. Linear response gave its harmonic phonons and their coupling to each spin's electrons, on a mesh that stands for a supercell 14 Å wide.", "With the spins held as they came out, the Boltzmann equation gives a perfect crystal 170 μΩ cm from phonons at 300 K, as the inverse of its mean conductivity. Its principal values are 159, 159 and 195. The mean free path, weighted by the current, is 0.854 nm. That is so short that a real crystal's resistivity would begin to saturate.", "Carriers, in PBEsol: those of each spin have a plasma energy of 2.08 eV and 0.71 states per eV per atom, with λ = 1.13 and λ_tr = 1.29. λ_tr counts each collision by how much it turns the current.", "The two spins conduct alike along every direction, so the current isn't polarised.", "By Drude's formula, the resistivity is scaled from the plasma energies on the Fermi surface's mesh to the converged ones. On half as many points along each axis of that mesh, it differs by up to 7%. For any spin that carries much of the current, the full mesh's density of states is within 3% of the converged one. The phonons' own mesh wasn't refined. The phonons were calculated directly at none of the wavevectors that would double the primitive cell, so an instability there could be missed.", "The remaining notes are on the crystal's structure and ground state.", "In its magnetic order, a distortion strains the crystal by up to 1.1%, which is averaged out in the structure that is given."], "on_the_method": {"known_error": "It leaves out magnons and disorder of the spins, and in our tests it gave 0.24 to 0.79 times the measured resistivities of seven magnets that are ordered at 300 K, and Fe's current a polarisation of 21%, against 77% measured in a film (arXiv:2412.20531). Those runs had passed the checks that this one failed."}}, "run_times": {"this_property": ["PBEsol single point, 2 runs (8 atoms, spin-polarised): 6 s (108 k-points) and 38 s (1,024 k-points) on 4 vCPUs (AMD EPYC).", "PBEsol relaxation (8 atoms, 500 k-points, spin-polarised, 7 steps): 19 s on 16 vCPUs (Intel Xeon).", "PBEsol DFPT electron–phonon coupling with its ground state and Boltzmann resistivity (8 atoms, 6×6×6 k-mesh, 3×3×3 q-mesh, 18×18×18 fine k- and q-mesh, spin-polarised): 57 min on 60 vCPUs (Intel Xeon).", "Together these used 57 vCPU-hours."]}}